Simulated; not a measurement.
{"material": "HfO2, as a (101) film at +1% biaxial strain", "series": ["HfO2, in a cell of 32 formula units, as a film at +1% strain: the film's plane changes", "Fluorite oxides, in a cell of 32 formula units, as a (101) film at +1% strain: the host changes", "HfO2, in a cell of 32 formula units, as a (101) film: the strain changes"], "method": "Plane-wave PAW DFT in our DFT code, with static nuclei, in a neutral periodic cell of 32 formula units, Hf32O64. Structures were searched with the learned potential PET-MAD, which also proposed the steps, and relaxed on r²SCAN+rVV10's forces at the k-point (¼, ¼, ¼). Values in r²SCAN, PBEsol and LDA are each relaxed again in that functional, on its own lattice, and HSE06's are single points on the r²SCAN+rVV10 structures. Energies, gaps and charges are taken on four k-points that include Γ, after a search for lower electronic states, which also tries spin in the main method, and in the others if the gap is narrow. A gap is between the last filled and the first empty level there, a defect's included. The smooth cutoff is centred at 570 eV, or 510 eV in HSE06. The film is a bulk cell with no surfaces, whose plane is held at this strain from the same composition's stress-free polar phase (positive is tensile). It can stretch and shear out of that plane. The polar phase's long axis is a, its polar and spacer layers alternate along b, and its polar axis is c. Space groups are those of the pure oxides. Each phase was tested for a plateau by relaxing its atoms further, towards 0.001 eV/Å, and then its cell if they moved, and any fall of over 0.5 meV per formula unit was kept. Coordinations are Hoppe's effective ones, with their weighted bond lengths. Each rival phase is clamped to the same plane, in the lowest of the orientations that fit it best. The polar phase has the film's named orientation, and is listed again in its own lowest one, which is the fair match for its rivals. Lattices are in the first one's axes. The other methods keep the main one's orientations, which needn't be their lowest, as the functionals differ in how far they favour a denser one. A phase that wasn't found may last in an orientation that fits less well. Two cells' levels are lined up by the mean electrostatic potential at their O atoms. There is no vibrational, surface or interface energy.", "known_errors": ["The checks against measurements give mean differences, for r²SCAN+rVV10 unless another method is named. Our marks were set beforehand. A value's is in brackets, and changes between compositions or stresses have to be within 50% of their size, with 80% going the right way.", "The polar phase's lattice constants, against measured ones of HfO2 with Ce, Y or Zr and of ZrO2: 0.6% off on 16 values (mark 1%). This met our marks.", "The HSE06 gap, against a film of Hf0.5Zr0.5O2: 6% too high on 1 value (mark 10%). This met our marks.", "The tetragonal phase's energy over the monoclinic's at 0 K, against the heats of that change in hot HfO2 and ZrO2: 28% too high on 2 values (mark 30%); the change is 98% off. This missed our marks.", "Whether the dopants with which one lab found a high remanent polarisation (Y, La, Sr, Ba, Nd, Sm and Er) favour polar over monoclinic HfO2, at 6.25%, more than those with a low one (Al, Ga, In, Mg, Co and Ni): 42 of 42 pairs go the right way. This met our marks. The order within either group wasn't tested.", "Which way HfO2's phases move with more Y, Sr, Ba, Mg or Ce, against experiment: 5 of 6 go the right way. This met our marks. The wrong one is Mg's.", "Other dopants weren't checked, nor the effects of vacancies or strain.", "VASP's r²SCAN+rVV10 differs by 6% on 23 energies (of 36 meV per formula unit on average).", "In undoped crystals, on 33 energies (of 47 meV per formula unit on average), the differences from the RPA are 6% for r²SCAN+rVV10, 33% for r²SCAN, 13% for PBEsol, 35% for LDA and 50% for HSE06.", "A doped cell's stress-free phases are searched twice, the second time harder. So a lower form may remain.", "Another quasi-random arrangement of the dopants changed 84 energies between phases by 24% on average, and 28 meV per formula unit at most."], "doubts": ["Some of these results are doubtful; see the notes after them."], "energy_over_the_polar_phase_meV_per_formula_unit": {"monoclinic (P2₁/c)": {"r²SCAN+rVV10": 76.4, "r²SCAN": 42.7, "PBEsol": 71.4, "HSE06": 27.1, "methods_agree_on_the_sign": "yes among these, but there is no value in LDA"}, "antipolar orthorhombic (Pbca)": {"r²SCAN+rVV10": -16.1, "r²SCAN": -11.7, "PBEsol": -13.3, "LDA": -15.5, "HSE06": -10.0, "methods_agree_on_the_sign": "yes"}, "tetragonal (P4₂/nmc)": {"r²SCAN+rVV10": 76.1, "r²SCAN": 76.9, "PBEsol": 70.6, "LDA": 65.1, "HSE06": 75.3, "methods_agree_on_the_sign": "yes"}, "non-polar orthorhombic (Pbcn)": {"r²SCAN+rVV10": 76.4, "r²SCAN": 42.7, "PBEsol": 71.4, "HSE06": 27.1, "methods_agree_on_the_sign": "yes among these, but there is no value in LDA"}, "best-oriented polar": {"r²SCAN+rVV10": -0.4, "r²SCAN": -0.4, "PBEsol": -0.2, "LDA": -0.1, "HSE06": -0.4, "methods_agree_on_the_sign": "too close to tell"}}, "lowest_of_these": {"r²SCAN+rVV10": "antipolar", "r²SCAN": "antipolar", "PBEsol": "antipolar", "LDA": "antipolar", "HSE06": "antipolar"}, "changes": {"from": "HfO2, as a (101) film at 0% biaxial strain", "the monoclinic (P2₁/c) phase's energy over that of the polar phase in the film's named orientation, in meV per formula unit": {"r²SCAN+rVV10": 4.9, "r²SCAN": 0.3, "PBEsol": 6.6, "HSE06": 1.7, "methods_agree_on_the_sign": "too close to tell among these, but there is no value in LDA", "note": "In the other case a cell that this rests on has partly collapsed towards another phase or variant."}, "the antipolar orthorhombic (Pbca) phase's energy over that of the polar phase in the film's named orientation, in meV per formula unit": {"r²SCAN+rVV10": 2.5, "r²SCAN": 3.3, "PBEsol": 2.4, "LDA": 2.0, "HSE06": 4.2, "methods_agree_on_the_sign": "too close to tell"}, "the tetragonal (P4₂/nmc) phase's energy over that of the polar phase in the film's named orientation, in meV per formula unit": {"r²SCAN+rVV10": -6.8, "r²SCAN": -7.3, "PBEsol": -6.2, "LDA": -5.0, "HSE06": -4.4, "methods_agree_on_the_sign": "yes"}, "the best-oriented polar phase's energy over that of the polar phase in the film's named orientation, in meV per formula unit": {"r²SCAN+rVV10": -0.4, "r²SCAN": -0.4, "PBEsol": -0.2, "LDA": -0.1, "HSE06": -0.4, "methods_agree_on_the_sign": "too close to tell"}, "the polar phase's gap, in eV": {"r²SCAN+rVV10": -0.04, "r²SCAN": -0.03, "PBEsol": -0.04, "LDA": -0.04, "HSE06": -0.04, "methods_agree_on_the_sign": "too close to tell"}, "the polar phase's last filled and first empty levels, in eV": {"HSE06": [0.02, -0.02]}}, "phases": {"polar orthorhombic (Pca2₁)": {"search": "PET-MAD relaxed 1 start, of which 1 kept this phase, and r²SCAN+rVV10 refined 1.", "r²SCAN+rVV10": {"a_b_c_A": [5.235, 5.069, 5.048], "angles_deg": [90.0, 91.1, 90.0], "volume_per_cation_site_A3": 33.48, "by_element": {"Hf": {"coordination": 6.8, "bond_A": 2.138, "bader_charge_e": 2.73}, "O": {"coordination": 3.4, "bond_A": 2.137, "bader_charge_e": -1.37}}, "mean_anion_shifts_from_fluorite_A": {"tetragonal_along_a": 0.352, "polar_along_c": 0.278, "antipolar_along_c": 0.276}, "mean_stress_in_the_plane_GPa": 3.9}, "r²SCAN": {"a_b_c_A": [5.251, 5.08, 5.063], "angles_deg": [90.0, 91.1, 90.0]}, "PBEsol": {"a_b_c_A": [5.232, 5.068, 5.046], "angles_deg": [90.0, 91.1, 90.0]}, "LDA": {"a_b_c_A": [5.185, 5.027, 5.002], "angles_deg": [90.0, 91.1, 90.0]}, "gap_eV": {"r²SCAN+rVV10": 4.93, "r²SCAN": 4.95, "PBEsol": 4.34, "LDA": 4.33, "HSE06": 6.1}}, "monoclinic (P2₁/c)": {"search": "PET-MAD relaxed 2 starts, of which 2 kept this phase, and r²SCAN+rVV10 refined 2.", "r²SCAN+rVV10": {"a_b_c_A": [5.122, 5.069, 5.527], "angles_deg": [90.0, 87.0, 90.0], "volume_per_cation_site_A3": 35.83, "by_element": {"Hf": {"coordination": 5.8, "bond_A": 2.091, "bader_charge_e": 2.74}, "O": {"coordination": 2.9, "bond_A": 2.092, "bader_charge_e": -1.37}}, "mean_stress_in_the_plane_GPa": 3.4}, "r²SCAN": {"a_b_c_A": [5.134, 5.08, 5.555], "angles_deg": [90.0, 87.0, 90.0]}, "PBEsol": {"a_b_c_A": [5.121, 5.068, 5.529], "angles_deg": [90.0, 87.0, 90.0]}, "gap_eV": {"r²SCAN+rVV10": 5.26, "r²SCAN": 5.23, "PBEsol": 4.61, "HSE06": 6.41}, "last_filled_and_first_empty_levels'_shifts_from_the_polar_phase_eV": {"HSE06": [-0.24, 0.07]}}, "antipolar orthorhombic (Pbca)": {"search": "PET-MAD relaxed 4 starts, of which 4 kept this phase, and r²SCAN+rVV10 refined 4.", "r²SCAN+rVV10": {"a_b_c_A": [5.243, 5.069, 5.015], "angles_deg": [90.0, 91.3, 90.0], "volume_per_cation_site_A3": 33.31, "by_element": {"Hf": {"coordination": 6.9, "bond_A": 2.142, "bader_charge_e": 2.73}, "O": {"coordination": 3.5, "bond_A": 2.14, "bader_charge_e": -1.37}}, "mean_stress_in_the_plane_GPa": 4.6}, "r²SCAN": {"a_b_c_A": [5.254, 5.08, 5.031], "angles_deg": [90.0, 91.4, 90.0]}, "PBEsol": {"a_b_c_A": [5.24, 5.068, 5.014], "angles_deg": [90.0, 91.3, 90.0]}, "LDA": {"a_b_c_A": [5.197, 5.027, 4.971], "angles_deg": [90.0, 91.3, 90.0]}, "gap_eV": {"r²SCAN+rVV10": 4.83, "r²SCAN": 4.82, "PBEsol": 4.23, "LDA": 4.23, "HSE06": 6.0}, "last_filled_and_first_empty_levels'_shifts_from_the_polar_phase_eV": {"HSE06": [-0.12, -0.22]}}, "tetragonal (P4₂/nmc)": {"search": "PET-MAD relaxed 2 starts, of which 2 kept this phase, and r²SCAN+rVV10 refined 2.", "r²SCAN+rVV10": {"a_b_c_A": [5.187, 5.069, 5.048], "angles_deg": [90.0, 91.6, 90.0], "volume_per_cation_site_A3": 33.17, "by_element": {"Hf": {"coordination": 6.5, "bond_A": 2.138, "bader_charge_e": 2.74}, "O": {"coordination": 3.3, "bond_A": 2.138, "bader_charge_e": -1.37}}, "mean_stress_in_the_plane_GPa": 1.7}, "r²SCAN": {"a_b_c_A": [5.21, 5.08, 5.058], "angles_deg": [90.0, 91.6, 90.0]}, "PBEsol": {"a_b_c_A": [5.179, 5.068, 5.046], "angles_deg": [90.0, 91.7, 90.0]}, "LDA": {"a_b_c_A": [5.118, 5.027, 5.008], "angles_deg": [90.0, 91.8, 90.0]}, "gap_eV": {"r²SCAN+rVV10": 5.23, "r²SCAN": 5.28, "PBEsol": 4.6, "LDA": 4.52, "HSE06": 6.38}, "last_filled_and_first_empty_levels'_shifts_from_the_polar_phase_eV": {"HSE06": [-0.2, 0.07]}}, "non-polar orthorhombic (Pbcn)": {"search": "PET-MAD relaxed 2 starts, of which 2 kept this phase, and r²SCAN+rVV10 refined 2.", "r²SCAN+rVV10": {"a_b_c_A": [5.122, 5.069, 5.527], "angles_deg": [90.0, 87.0, 90.0], "volume_per_cation_site_A3": 35.83, "by_element": {"Hf": {"coordination": 5.8, "bond_A": 2.091, "bader_charge_e": 2.74}, "O": {"coordination": 2.9, "bond_A": 2.092, "bader_charge_e": -1.37}}, "mean_stress_in_the_plane_GPa": 3.4}, "r²SCAN": {"a_b_c_A": [5.134, 5.08, 5.555], "angles_deg": [90.0, 87.0, 90.0]}, "PBEsol": {"a_b_c_A": [5.121, 5.068, 5.529], "angles_deg": [90.0, 87.0, 90.0]}, "gap_eV": {"r²SCAN+rVV10": 5.26, "r²SCAN": 5.23, "PBEsol": 4.61, "HSE06": 6.41}, "last_filled_and_first_empty_levels'_shifts_from_the_polar_phase_eV": {"HSE06": [-0.24, 0.07]}}, "best-oriented polar": {"search": "PET-MAD relaxed 4 starts, of which 4 kept this phase, and r²SCAN+rVV10 refined 4.", "r²SCAN+rVV10": {"a_b_c_A": [5.253, 5.069, 5.033], "angles_deg": [90.0, 91.0, 90.0], "volume_per_cation_site_A3": 33.49, "by_element": {"Hf": {"coordination": 6.8, "bond_A": 2.138, "bader_charge_e": 2.73}, "O": {"coordination": 3.4, "bond_A": 2.137, "bader_charge_e": -1.37}}, "mean_stress_in_the_plane_GPa": 3.9}, "r²SCAN": {"a_b_c_A": [5.271, 5.08, 5.045], "angles_deg": [90.0, 91.0, 90.0]}, "PBEsol": {"a_b_c_A": [5.249, 5.068, 5.031], "angles_deg": [90.0, 91.0, 90.0]}, "LDA": {"a_b_c_A": [5.201, 5.027, 4.99], "angles_deg": [90.0, 91.0, 90.0]}, "gap_eV": {"r²SCAN+rVV10": 4.94, "r²SCAN": 4.96, "PBEsol": 4.35, "LDA": 4.33, "HSE06": 6.11}, "last_filled_and_first_empty_levels'_shifts_from_the_polar_phase_eV": {"HSE06": [-0.01, 0.0]}}}, "r²SCAN+rVV10_structure_of_the_polar_phase": {"cell_A": [[10.469, 0.0, -0.092], [0.0, 10.138, 0.0], [-0.097, 0.0, 10.096]], "fractional_positions": {"Hf": "0.0160 0.0089 0.9997; 0.0160 0.0089 0.4997; 0.9840 0.2422 0.2503; 0.9840 0.2422 0.7503; 0.0160 0.5089 0.9997; 0.0160 0.5089 0.4997; 0.9840 0.7422 0.2503; 0.9840 0.7422 0.7503; 0.2340 0.0077 0.2503; 0.2340 0.0077 0.7503; 0.2660 0.2412 0.9997; 0.2660 0.2412 0.4997; 0.2340 0.5077 0.2503; 0.2340 0.5077 0.7503; 0.2660 0.7412 0.9997; 0.2660 0.7412 0.4997; 0.5160 0.0089 0.9997; 0.5160 0.0089 0.4997; 0.4840 0.2422 0.2503; 0.4840 0.2422 0.7503; 0.5160 0.5089 0.9997; 0.5160 0.5089 0.4997; 0.4840 0.7422 0.2503; 0.4840 0.7422 0.7503; 0.7340 0.0077 0.2503; 0.7340 0.0077 0.7503; 0.7660 0.2412 0.9997; 0.7660 0.2412 0.4997; 0.7340 0.5077 0.2503; 0.7340 0.5077 0.7503; 0.7660 0.7412 0.9997; 0.7660 0.7412 0.4997", "O": "0.1344 0.1441 0.1253; 0.1166 0.1439 0.3753; 0.1344 0.1441 0.6253; 0.1166 0.1439 0.8753; 0.0660 0.4097 0.1797; 0.1829 0.4101 0.4300; 0.0660 0.4097 0.6797; 0.1829 0.4101 0.9300; 0.1344 0.6441 0.1253; 0.1166 0.6439 0.3753; 0.1344 0.6441 0.6253; 0.1166 0.6439 0.8753; 0.0660 0.9097 0.1797; 0.1829 0.9101 0.4300; 0.0660 0.9097 0.6797; 0.1829 0.9101 0.9300; 0.3843 0.1060 0.1252; 0.3666 0.1061 0.3752; 0.3843 0.1060 0.6252; 0.3666 0.1061 0.8752; 0.3160 0.3403 0.1798; 0.4329 0.3399 0.4300; 0.3160 0.3403 0.6798; 0.4330 0.3399 0.9300; 0.3843 0.6060 0.1252; 0.3666 0.6061 0.3752; 0.3843 0.6060 0.6252; 0.3666 0.6061 0.8752; 0.3160 0.8403 0.1798; 0.4329 0.8399 0.4300; 0.3160 0.8403 0.6798; 0.4330 0.8399 0.9300; 0.6344 0.1441 0.1253; 0.6166 0.1439 0.3753; 0.6344 0.1441 0.6253; 0.6166 0.1439 0.8753; 0.5660 0.4097 0.1797; 0.6829 0.4101 0.4300; 0.5660 0.4097 0.6797; 0.6829 0.4101 0.9300; 0.6344 0.6441 0.1253; 0.6166 0.6439 0.3753; 0.6344 0.6441 0.6253; 0.6166 0.6439 0.8753; 0.5660 0.9097 0.1797; 0.6829 0.9101 0.4300; 0.5660 0.9097 0.6797; 0.6829 0.9101 0.9300; 0.8843 0.1060 0.1252; 0.8666 0.1061 0.3752; 0.8843 0.1060 0.6252; 0.8666 0.1061 0.8752; 0.8160 0.3403 0.1798; 0.9329 0.3399 0.4300; 0.8160 0.3403 0.6798; 0.9330 0.3399 0.9300; 0.8843 0.6060 0.1252; 0.8666 0.6061 0.3752; 0.8843 0.6060 0.6252; 0.8666 0.6061 0.8752; 0.8160 0.8403 0.1798; 0.9329 0.8399 0.4300; 0.8160 0.8403 0.6798; 0.9329 0.8399 0.9300"}}, "notes_on_the_results": {"doubts": ["The cell that is listed as the monoclinic phase is strongly distorted, and lies 34% of the way to another variant of itself.", "In LDA, the monoclinic phase relaxed to a structure nearer to the polar phase. It ended 0.02 Å rms from the pure polar phase, with 0 atoms over 0.7 Å from its sites, and 1% of the way to another variant of it.", "In LDA, the Pbcn phase relaxed to a structure nearer to the polar phase. It ended 0.02 Å rms from the pure polar phase, with 0 atoms over 0.7 Å from its sites, and 1% of the way to another variant of it."]}, "run_times": ["one phase's search with PET-MAD, and its r²SCAN+rVV10 relaxations in our DFT code, 5 runs (96 atoms): 79 to 106 s each on 4 vCPUs (AMD EPYC).", "tighter r²SCAN+rVV10 relaxations of the phases in our DFT code, 7 runs (96 atoms): 50 to 197 s each on 8 vCPUs (AMD EPYC, Intel Xeon).", "one phase's r²SCAN+rVV10 relaxations in our DFT code as a clamped film, with starts and steps from PET-MAD, 6 runs (96 atoms): 149 to 561 s each on 8 vCPUs (AMD EPYC, Intel Xeon).", "r²SCAN+rVV10 single points in our DFT code, with a search for lower electronic states and Bader charges (96 atoms): 3,617 s on 8 vCPUs (Intel Xeon).", "the phases, bands and saddle relaxed again in r²SCAN, in our DFT code, with steps from PET-MAD (96 atoms): 2,772 s on 8 vCPUs (AMD EPYC).", "tighter r²SCAN relaxations of the phases in our DFT code (96 atoms): 922 s on 8 vCPUs (Intel Xeon).", "r²SCAN single points in our DFT code, with a search for lower electronic states (96 atoms): 1,279 s on 8 vCPUs (AMD EPYC).", "the phases, bands and saddle relaxed again in PBEsol, in our DFT code, with steps from PET-MAD (96 atoms): 1,435 s on 8 vCPUs (AMD EPYC).", "tighter PBEsol relaxations of the phases in our DFT code (96 atoms): 313 s on 8 vCPUs (AMD EPYC).", "PBEsol single points in our DFT code, with a search for lower electronic states (96 atoms): 280 s on 8 vCPUs (AMD EPYC).", "the phases, bands and saddle relaxed again in LDA, in our DFT code, with steps from PET-MAD (96 atoms): 1,886 s on 8 vCPUs (AMD EPYC).", "tighter LDA relaxations of the phases in our DFT code (96 atoms): 243 s on 8 vCPUs (Intel Xeon).", "LDA single points in our DFT code, with a search for lower electronic states (96 atoms): 615 s on 8 vCPUs (Intel Xeon).", "HSE06 single points in our DFT code, with a search for lower electronic states, 2 runs (96 atoms): 83 to 94 s each on one H100.", "r²SCAN+rVV10 single points in our DFT code, with a search for lower electronic states (96 atoms): 523 s on 8 vCPUs (Intel Xeon)."]}